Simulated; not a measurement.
{"formula": "SrB2Cl8", "space_group": "C2/c", "property": "electric field gradients and quadrupole couplings", "method": {"name": "r²SCAN+rVV10", "program": "dft", "known_error": "In our tests on 74 crystals, 83 quadrupole couplings of various elements lay typically 10% from the measured ones, and within 25% four times in five, though small ones can be far off."}, "notes": ["The gradients are for atoms at rest. Vzz is the tensor's principal value of largest size. A coupling is the size of eQVzz/h, for the isotope's tabulated quadrupole moment Q (Stone, IAEA, INDC(NDS)-0833, 2021). A site's number counts its element's sites in the structure's order.", "The remaining notes are on the crystal's structure and ground state.", "The gap of a halide in r²SCAN+rVV10 is typically 25 to 35% too narrow, by our tests."], "structure": {"cell": {"a": 15.571, "b": 8.928, "c": 9.802, "beta": 127.92}, "sites": [["Sr", "4e", 0, 0.0402, 0.25], ["B", "8f", 0.1031, 0.2621, 0.0643], ["Cl", "8f", 0.0455, 0.1918, 0.5762], ["Cl", "8f", 0.1109, 0.4417, -0.0077], ["Cl", "8f", 0.1505, 0.2677, 0.2923], ["Cl", "8f", 0.1857, 0.118, 0.0529]], "relaxed_in": "r²SCAN+rVV10", "starting_structure": "a calculated one from the Alexandria database"}, "values": {"sites": {"Sr": {"Vzz_1e21_V_per_m2": 1.59, "asymmetry": 0.42, "isotope": "87Sr", "quadrupole_coupling_size_MHz": 11.7, "highest_NQR_line_MHz": 1.93}, "B": {"Vzz_1e21_V_per_m2": -0.72, "asymmetry": 0.67, "isotope": "11B", "quadrupole_coupling_size_MHz": 0.711, "highest_NQR_line_MHz": 0.381}, "Cl1": {"Vzz_1e21_V_per_m2": 17.9, "asymmetry": 0.23, "Vzz_axis": "towards a neighbouring B", "isotope": "35Cl", "quadrupole_coupling_size_MHz": 35.4, "highest_NQR_line_MHz": 17.9}, "Cl2": {"Vzz_1e21_V_per_m2": 23.7, "asymmetry": 0.07, "Vzz_axis": "towards a neighbouring B", "isotope": "35Cl", "quadrupole_coupling_size_MHz": 46.8, "highest_NQR_line_MHz": 23.4}, "Cl3": {"Vzz_1e21_V_per_m2": 20.2, "asymmetry": 0.26, "Vzz_axis": "towards a neighbouring B", "isotope": "35Cl", "quadrupole_coupling_size_MHz": 39.9, "highest_NQR_line_MHz": 20.2}, "Cl4": {"Vzz_1e21_V_per_m2": 20.9, "asymmetry": 0.28, "Vzz_axis": "towards a neighbouring B", "isotope": "35Cl", "quadrupole_coupling_size_MHz": 41.2, "highest_NQR_line_MHz": 20.9}}}, "ground_state": {"method": "r²SCAN+rVV10", "program": "dft", "energy_above_hull_meV_per_atom": 37, "magnetic_order": "none"}, "notes_on_the_results": {"notes": ["By Löwdin's projections, Cl2's p orbital along the axis of Vzz holds 1.46 electrons, and the two across it 1.90 each on average; Cl3's p orbital along the axis of Vzz holds 1.49 electrons, and the two across it 1.88 each on average; Cl4's p orbital along the axis of Vzz holds 1.48 electrons, and the two across it 1.88 each on average. These counts move charge from anions to cations, so they compare only between sites with like neighbours, and to about 0.03 electron. In our tests such counts followed large changes of a gradient, but not always those of about 10%."]}, "run_times": {"this_property": ["r²SCAN+rVV10 single point with electric field gradients (22 atoms, 72 k-points): 19 s on 16 vCPUs (Intel Xeon).", "r²SCAN+rVV10 single point (22 atoms, 72 k-points): 36 s on 16 vCPUs (Intel Xeon).", "Together these used 15 vCPU-minutes."]}}